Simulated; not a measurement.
{"material": "amorphous SiO₂/largely crystalline HfO₂ with an oxide layer of Sm", "family": "dipole layers between amorphous silica and largely crystalline hafnia", "design": {"dopant": "Sm", "codopant": null, "share": 50}, "added_cations_1e14_per_cm2": {"Sm": 7.26}, "method": "Learned potentials made this structure. NEP89 quenched the two films, and PET-MAD relaxed them, and then, with every mass set to 25 u, melted the middle of the stack at 5000 K, held it at 3200 K for 4.5 ps, cooled it to 1400 K in 9 ps and then to 100 K, and relaxed it. r²SCAN in our DFT code at 500 eV (PAW, Γ point, dipole correction) then relaxed it for up to 12 steps, towards 0.12 eV/Å. Atoms tagged 0 stayed where the potentials put them, and those tagged 2 moved as one body. The undoped stacks' and crystalline oxides' values were calculated beforehand in our DFT code, with the same PAW files. A threshold shift is the vacuum step of a blank, which is the same stack with a layer of HfO₂, less this stack's. The learned potential is poor for open 4f shells, so it melted Y in place of Sm, and only the DFT relaxation tells the two apart. There Sm is trivalent, with its 4f electrons held in the core, so their levels are left out of the gap.", "check_against_measurements": "This method missed its check: for six elements, differences between mean shifts were 0.32 V off, where 0.25 was allowed and predicting no change gives 0.44. That supports a large change's direction, and not its size. The other quantities are unchecked. No measured shift was compared for Sm.", "limits": "There is no silicon channel, gate metal or fixed charge, and the layer was put at the interface by hand. The potentials have no explicit long-range electrostatics. PET-MAD's energies favour large dipoles more than r²SCAN's do, so it probably exaggerates differences between layers. The slab's free faces can set its gap. The melt's height is fixed by an assumed volume for each oxide, which the added thickness mostly repeats.", "note": "This is one small glass. Its step scatters from glass to glass by 0.6 to 1.2 V, depending on the layer, so only the mean of many is a prediction. A state's shares are as our DFT code divides it among the atoms, and another division would give other shares.", "caution": "Some of these results are doubtful; see the notes after them.", "zero_of_the_shifts": "The blank only adds HfO₂ to HfO₂, which should shift nothing, yet its vacuum step lies 0.26 ± 0.05 V from that of the stack with no layer, for an unknown cause. So the zero of these shifts is unsure by about that much, and those from the blank were mostly more negative than the measured ones.", "threshold_shift_of_all_cells_V": {"mean": -0.612, "standard_error": 0.08, "cells": 127, "mean_from_the_stack_with_no_layer": -0.344}, "r2SCAN": {"vacuum_step_hafnia_less_silica_eV": -0.714, "slab_gap_eV": 4.131, "highest_filled_state_shares": {"O": 0.96, "Si": 0.0, "Hf": 0.04, "Sm": 0.0}, "lowest_empty_state_shares": {"O": 0.61, "Si": 0.07, "Hf": 0.04, "Sm": 0.27}, "threshold_shift_V": -1.192, "largest_force_left_eV_per_angstrom": 0.071, "dopants": {"Sm": {"effective_coordination_number": 5.12, "oxygen_bond_angstrom": 2.31, "share_of_its_oxygens_on_Si": 0.52, "share_of_its_oxygens_on_Hf": 0.48}}, "Si_O_Si_bridges": 42, "oxygens_on_one_Si": 12, "O_O_bonds": 0}, "structure_from_the_learned_potentials": {"cell_angstrom": [10.5, 10.5, 30.0], "elements": "O O O O O Si O Si O O O O Si O Si O Si O Si O O O O Si O Si Si Si O Si O O O Si O Si Si O Si Si O O Si O O Si O Si O O O O O O O Si Si O O O O Si O O O O O O Si O O Si O Hf O O O O Hf Hf O O Hf O O Hf O O Hf O Hf O O O O O Hf O Hf O O O O O O O Hf O O O Hf Hf Hf O O Hf O Hf Hf O O O Hf Hf Hf O O O O O O Hf Hf Hf O O Hf O O O O O O Hf O O Sm O O O Sm Sm O Sm O O Sm Sm Sm O O O Sm O", "tags": "00010111010101100110000000010110111000000010110111001100010111111011110112222121121122112121222212112222122121122112121222111122211211121111121211111111111111111111", "positions_angstrom": [[1.98, 3.914, 8.237], [7.871, 2.614, 8.355], [5.545, 5.747, 6.859], [5.214, 8.075, 10.708], [4.013, 0.08, 6.279], [3.198, 3.208, 13.742], [7.416, 3.917, 10.244], [1.022, 4.154, 11.993], [9.98, 6.447, 5.477], [10.291, 3.201, 12.425], [4.756, 4.007, 8.626], [9.887, 0.73, 14.356], [0.583, 4.335, 8.966], [6.742, 10.083, 10.31], [4.113, 9.002, 11.465], [0.914, 9.46, 9.216], [7.845, 2.907, 6.74], [2.378, 3.279, 12.352], [2.052, 10.479, 9.789], [8.814, 4.104, 6.218], [8.344, 1.584, 5.904], [6.611, 7.559, 8.536], [1.002, 4.284, 5.823], [5.262, 9.753, 6.895], [1.362, 9.98, 6.702], [8.335, 0.04, 6.427], [10.143, 5.045, 6.317], [6.116, 0.74, 11.351], [5.351, 8.254, 6.271], [0.002, 7.413, 16.291], [6.744, 1.279, 12.786], [2.798, 0.661, 8.53], [2.856, 6.673, 14.69], [9.22, 9.675, 14.369], [4.524, 4.12, 13.68], [9.176, 7.733, 6.115], [5.084, 4.227, 7.057], [10.095, 8.07, 7.412], [2.203, 3.553, 6.649], [0.196, 9.522, 7.768], [6.27, 3.27, 6.489], [4.989, 9.603, 8.482], [5.466, 5.059, 12.721], [9.394, 0.018, 7.682], [8.634, 1.739, 10.894], [5.731, 3.651, 10.036], [2.123, 1.965, 6.344], [3.952, 7.521, 13.812], [9.071, 7.146, 17.063], [5.577, 2.047, 10.483], [6.756, 10.362, 6.766], [8.835, 9.25, 5.498], [3.234, 8.206, 12.544], [4.882, 10.328, 12.116], [10.26, 2.956, 9.139], [2.582, 0.539, 6.931], [6.294, 7.138, 6.988], [3.107, 9.445, 10.36], [7.734, 7.048, 6.308], [4.436, 8.764, 14.725], [1.17, 5.48, 12.949], [1.612, 5.622, 14.486], [10.189, 8.729, 15.348], [5.093, 6.57, 13.202], [1.449, 0.9, 10.92], [10.331, 5.324, 7.92], [5.108, 4.653, 11.17], [0.909, 4.798, 10.495], [8.647, 2.823, 9.717], [6.979, 4.785, 13.075], [3.7, 4.014, 6.24], [5.996, 8.808, 9.485], [0.014, 2.408, 18.948], [1.796, 7.398, 22.995], [5.294, 0.715, 24.523], [0.046, 1.028, 22.697], [5.292, 3.522, 24.461], [8.756, 4.871, 20.528], [8.797, 2.148, 22.99], [5.344, 0.764, 18.438], [6.91, 2.211, 18.943], [1.794, 0.715, 24.518], [3.633, 3.668, 20.353], [5.34, 7.204, 17.055], [5.297, 8.775, 24.469], [5.297, 7.399, 23.0], [8.752, 2.378, 20.824], [1.851, 10.181, 20.604], [3.547, 10.063, 24.094], [1.863, 7.638, 20.849], [0.047, 10.065, 24.093], [0.019, 7.588, 19.199], [3.545, 1.029, 22.703], [8.796, 5.962, 24.52], [5.291, 5.961, 24.523], [7.05, 8.807, 22.518], [1.75, 1.121, 19.042], [0.045, 6.281, 22.701], [8.836, 1.092, 19.16], [3.334, 10.157, 18.492], [1.794, 5.961, 24.516], [3.545, 6.282, 22.7], [1.792, 3.522, 24.456], [7.045, 6.283, 22.708], [5.284, 2.487, 20.95], [3.539, 3.551, 22.506], [0.043, 4.811, 24.085], [5.301, 7.648, 20.777], [0.045, 8.802, 22.515], [5.291, 4.929, 20.428], [0.065, 3.809, 20.356], [3.542, 4.812, 24.087], [5.294, 2.147, 22.994], [1.787, 1.84, 17.04], [5.433, 2.236, 16.617], [7.047, 10.065, 24.099], [7.077, 4.947, 18.497], [1.794, 2.147, 22.987], [7.057, 8.986, 20.404], [1.799, 8.773, 24.464], [8.794, 3.523, 24.459], [0.04, 3.553, 22.502], [1.709, 6.408, 19.148], [5.314, 6.358, 18.957], [0.065, 9.11, 20.45], [8.696, 1.591, 17.176], [7.044, 3.556, 22.508], [7.046, 1.032, 22.709], [8.797, 8.774, 24.472], [0.068, 5.155, 18.716], [5.291, 10.167, 20.215], [7.044, 4.812, 24.092], [6.968, 3.674, 20.393], [3.543, 9.027, 20.377], [0.052, 10.406, 18.808], [8.8, 0.716, 24.52], [8.863, 6.362, 19.154], [1.852, 2.385, 20.75], [1.879, 4.909, 20.511], [7.097, 7.529, 18.938], [9.374, 9.348, 12.81], [3.554, 8.805, 22.513], [8.707, 7.605, 20.874], [8.797, 7.401, 23.0], [3.556, 4.918, 18.415], [5.327, 10.084, 16.758], [7.113, 8.586, 16.9], [1.438, 7.554, 17.102], [7.69, 9.679, 14.998], [8.647, 3.361, 15.189], [7.312, 3.282, 16.94], [3.577, 8.517, 16.885], [2.212, 4.086, 14.906], [8.168, 3.11, 13.09], [3.598, 1.834, 14.45], [0.353, 6.064, 15.369], [10.189, 0.69, 12.016], [3.454, 3.181, 16.871], [5.404, 0.36, 14.599], [3.729, 2.202, 18.856], [7.261, 10.13, 18.569], [8.769, 10.142, 20.655], [10.313, 2.11, 15.98], [3.522, 7.525, 18.923]]}, "structure_after_r2SCAN": {"cell_angstrom": [10.5, 10.5, 30.0], "elements": "O O O O O Si O Si O O O O Si O Si O Si O Si O O O O Si O Si Si Si O Si O O O Si O Si Si O Si Si O O Si O O Si O Si O O O O O O O Si Si O O O O Si O O O O O O Si O O Si O Hf O O O O Hf Hf O O Hf O O Hf O O Hf O Hf O O O O O Hf O Hf O O O O O O O Hf O O O Hf Hf Hf O O Hf O Hf Hf O O O Hf Hf Hf O O O O O O Hf Hf Hf O O Hf O O O O O O Hf O O Sm O O O Sm Sm O Sm O O Sm Sm Sm O O O Sm O", "tags": "00010111010101100110000000010110111000000010110111001100010111111011110112222121121122112121222212112222122121122112121222111122211211121111121211111111111111111111", "positions_angstrom": [[1.98, 3.914, 8.237], [7.871, 2.614, 8.355], [5.545, 5.747, 6.859], [5.269, 8.037, 10.715], [4.013, 0.08, 6.279], [3.196, 3.173, 13.625], [7.444, 3.856, 10.288], [1.061, 4.165, 11.911], [9.98, 6.447, 5.477], [10.368, 3.167, 12.299], [4.756, 4.007, 8.626], [9.875, 0.464, 14.206], [0.583, 4.335, 8.966], [6.775, 10.054, 10.264], [4.092, 8.94, 11.376], [0.914, 9.46, 9.216], [7.845, 2.907, 6.74], [2.462, 3.351, 12.202], [2.14, 10.383, 9.778], [8.814, 4.104, 6.218], [8.344, 1.584, 5.904], [6.611, 7.559, 8.536], [1.002, 4.284, 5.823], [5.262, 9.753, 6.895], [1.362, 9.98, 6.702], [8.335, 0.04, 6.427], [10.143, 5.045, 6.317], [6.078, 0.7, 11.267], [5.351, 8.254, 6.271], [-0.094, 7.185, 16.229], [6.721, 1.213, 12.683], [2.798, 0.661, 8.53], [2.76, 6.696, 14.636], [9.151, 9.446, 14.249], [4.604, 3.97, 13.651], [9.176, 7.733, 6.115], [5.084, 4.227, 7.057], [10.095, 8.07, 7.412], [2.203, 3.553, 6.649], [0.196, 9.522, 7.768], [6.27, 3.27, 6.489], [4.989, 9.603, 8.482], [5.486, 4.994, 12.714], [9.394, 0.018, 7.682], [8.661, 1.643, 10.811], [5.741, 3.615, 10.017], [2.123, 1.965, 6.344], [3.9, 7.477, 13.738], [9.007, 6.851, 17.004], [5.574, 2.009, 10.388], [6.756, 10.362, 6.766], [8.835, 9.25, 5.498], [3.198, 8.209, 12.487], [4.786, 10.333, 11.938], [10.26, 2.956, 9.139], [2.582, 0.539, 6.931], [6.294, 7.138, 6.988], [3.118, 9.197, 10.175], [7.734, 7.048, 6.308], [4.48, 8.661, 14.654], [1.174, 5.497, 12.851], [1.577, 5.575, 14.396], [10.042, 8.519, 15.324], [4.974, 6.468, 13.136], [1.67, 0.738, 11.014], [10.331, 5.324, 7.92], [5.137, 4.596, 11.162], [0.918, 4.859, 10.446], [8.665, 2.786, 9.705], [7.004, 4.839, 13.098], [3.7, 4.014, 6.24], [6.005, 8.79, 9.477], [-0.02, 2.199, 18.78], [1.758, 7.178, 22.899], [5.255, 0.495, 24.426], [0.007, 0.808, 22.6], [5.254, 3.302, 24.364], [8.724, 4.646, 20.462], [8.758, 1.928, 22.894], [5.323, 0.551, 18.454], [6.868, 2.019, 18.829], [1.755, 0.495, 24.421], [3.594, 3.46, 20.259], [5.264, 6.949, 16.972], [5.259, 8.555, 24.372], [5.259, 7.179, 22.903], [8.728, 2.154, 20.704], [1.799, 9.967, 20.542], [3.508, 9.844, 23.998], [1.824, 7.423, 20.764], [0.009, 9.846, 23.996], [-0.034, 7.359, 19.141], [3.507, 0.81, 22.606], [8.758, 5.743, 24.424], [5.253, 5.742, 24.426], [7.012, 8.587, 22.421], [1.728, 0.889, 18.965], [0.007, 6.062, 22.604], [8.8, 0.864, 19.053], [3.29, 9.958, 18.478], [1.756, 5.742, 24.419], [3.507, 6.062, 22.604], [1.754, 3.302, 24.359], [7.007, 6.063, 22.611], [5.252, 2.256, 20.841], [3.501, 3.332, 22.409], [0.005, 4.591, 23.988], [5.254, 7.43, 20.69], [0.007, 8.582, 22.418], [5.245, 4.713, 20.358], [0.019, 3.569, 20.245], [3.504, 4.592, 23.99], [5.256, 1.928, 22.897], [1.844, 1.533, 16.958], [5.45, 2.027, 16.347], [7.009, 9.845, 24.002], [7.035, 4.766, 18.472], [1.756, 1.927, 22.89], [7.037, 8.769, 20.322], [1.761, 8.553, 24.368], [8.756, 3.304, 24.362], [0.002, 3.333, 22.405], [1.661, 6.176, 19.082], [5.26, 6.163, 18.912], [0.027, 8.895, 20.366], [8.617, 1.328, 17.049], [7.006, 3.336, 22.411], [7.008, 0.813, 22.612], [8.759, 8.554, 24.376], [0.015, 4.927, 18.636], [5.259, 9.937, 20.161], [7.006, 4.593, 23.995], [6.928, 3.463, 20.303], [3.485, 8.804, 20.304], [0.028, 10.187, 18.708], [8.762, 0.496, 24.423], [8.803, 6.135, 19.097], [1.81, 2.165, 20.634], [1.821, 4.684, 20.437], [7.044, 7.323, 18.859], [9.348, 9.029, 12.717], [3.516, 8.586, 22.416], [8.652, 7.391, 20.79], [8.759, 7.181, 22.904], [3.5, 4.729, 18.375], [5.281, 9.915, 16.763], [7.06, 8.351, 16.75], [1.325, 7.321, 17.041], [7.619, 9.549, 14.828], [8.733, 3.204, 15.076], [7.307, 3.156, 16.796], [3.469, 8.331, 16.779], [2.226, 4.068, 14.764], [8.199, 3.072, 12.948], [3.452, 1.776, 14.339], [0.271, 5.891, 15.257], [10.2, 0.398, 11.863], [3.446, 3.003, 16.712], [5.419, 0.338, 14.59], [3.743, 2.011, 18.756], [7.236, 9.929, 18.518], [8.745, 9.933, 20.568], [10.34, 1.844, 15.9], [3.461, 7.315, 18.852]]}, "notes_on_the_results": {"known_limit": "Where our DFT code holds a lanthanide's 4f shell in the core, it uses pslibrary's PAW files with an added f projector. That projector was set by agreement with VASP, so a repeat in VASP isn't wholly independent. "}, "run_times": ["melt and quench of 2 cells with the learned potential PET-MAD, 64 runs (164 atoms): 2,172 to 5,386 s each on 4 vCPUs (AMD EPYC, Intel Xeon).", "r²SCAN relaxation in our DFT code, 128 runs (164 atoms): 154 to 1,190 s each on 16 vCPUs (AMD EPYC, Intel Xeon).", "HSE06 single point in our DFT code, 4 runs (164 atoms): 457 to 624 s each on 16 vCPUs (AMD EPYC)."]}